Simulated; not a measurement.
{"formula": "PbSe2", "space_group": "Pnnm", "property": "relaxed structure and formation energy", "method": {"name": "r²SCAN+rVV10", "program": "dft"}, "notes": ["A learned potential took the relaxation's first steps, and DFT finished it. No distortion of lower symmetry was looked for, except any that an order of spins or orbitals brings, so the crystal may be unstable against one.", "The hull is built from a list of measured and predicted phases of these elements, in the same method. Most of those were relaxed by a learned potential and then loosely by DFT, which in a few left the potential's cell as it was.", "Without spin–orbit coupling, which lowers free atoms of Tl, Pb, Bi and Po, the cohesive energy is too high.", "The formation energy is relative to fcc Pb and trigonal Se.", "Without spin–orbit coupling, the gap in r²SCAN+rVV10 of a compound of Pb, Bi or Po can be far wider than the real one, as it is in PbTe and Bi₂Te₃.", "With spin–orbit coupling a gap in r²SCAN+rVV10 is usually too narrow, so it needn't be nearer the real one than the gap without."], "caution": "Some of these results are doubtful; see the notes after them.", "structure": {"cell": {"a": 5.656, "b": 7.416, "c": 4.458}, "sites": [["Pb", "2a", 0, 0, 0], ["Se", "4g", 0.1545, 0.3922, 0]], "relaxed_in": "r²SCAN+rVV10", "before_relaxation": {"source": "a calculated one from the Alexandria database", "space_group": "Pnnm", "cell": {"a": 5.77, "b": 7.4, "c": 4.61}, "sites": [["Pb", "2a", 0, 0, 0], ["Se", "4g", 0.1606, 0.3981, 0]]}}, "values": {"formation_energy_eV_per_atom": -0.339, "energy_above_hull_meV_per_atom": 107, "cohesive_energy_eV_per_atom": 3.17, "band_gap_eV": 0.36, "gap_is_direct": false, "least_direct_gap_eV": 0.7, "density_g_per_cm3": 6.49, "volume_Å3_per_atom": 31.16, "magnetic_order": "none", "formation_energy_with_spin_orbit_eV_per_atom": -0.275, "band_gap_with_spin_orbit_eV": 0.0, "states_at_fermi_level_with_spin_orbit_per_eV_per_atom": null, "dimensions_of_bonding": 3, "is_polar": false, "nearest_neighbours_Å": {"Se–Se": 2.37, "Pb–Se": 3.04}, "neighbours": {"Pb": "6 Se (2 at 3.04 and 4 at 3.07 Å) [PbSe₆ octahedron, angles 86 to 94°]", "Se": "1 Se at 2.37 Å and 3 Pb (1 at 3.04 and 2 at 3.07 Å)"}, "lowest_mixture_of_other_formulas": [{"formula": "PbSe", "space_group": "Fm-3m", "share_of_atoms": 0.667, "formation_energy_eV_per_atom": -0.669, "structure_is_from": "the Materials Project"}, {"formula": "Se", "share_of_atoms": 0.333}], "energy_above_that_mixture_meV_per_atom": 107}, "notes_on_the_results": {"notes": ["The values with spin–orbit coupling rest on a further run, with no atom moved. All the others leave it out. In our tests on four compounds of Pb, formation energies lay 0.12 eV per atom below measured enthalpies on average without the coupling, and 0.03 below with it. Its states at the Fermi level have no value with spin–orbit coupling, since the mesh of k-points doesn't resolve so few.", "With a gap as narrow as this crystal's, r²SCAN+rVV10 can put the wrong valley lowest, as it does in Ge.", "In a separate calculation of its elastic constants at 0 K, a strain lowered the structure's energy, so it came out mechanically unstable. These values are for it undistorted.", "Through its 6 Se, Pb shares edges with 2 Pb, and corners with 8 Pb (Pb–Se–Pb 116°).", "Another structure of this formula, one from the Materials Project in space group I4/mcm, lies 76 meV per atom below the crystal. That structure has a formation energy of −0.416 eV per atom and 26.7 Å³ per atom, and is listed with 6 atoms in its primitive cell. On its own mesh of k-points, that structure's gap is 0.1 eV in r²SCAN+rVV10 (a full calculation, which looks between those k-points, may find it up to 1 eV narrower, or closed). The Materials Project or the COD lists a sample in that space group.", "No moments survive from a start with parallel spins.", "The band gap is indirect, from Γ to a point near k = (0.42, 0, 0). The least direct gap lies at a point near k = (0.35, 0, 0.32). Here k is in the reciprocal axes of the conventional cell.", "With spin–orbit coupling any gap is at most 0.05 eV."], "on_the_method": {"known_error": "On compounds with a large volume per atom in our tests, it missed measured formation enthalpies by 0.06 eV per atom and volumes by 1.7% on average. Its competing phases and elements may have used any of our builds. Put on one zero, their energies agreed within 0.13 meV per atom in nine of ten, but about one magnetic run in fifty ended in another state."}}, "run_times": {"relaxation_and_ground_state": ["The learned potential PET-MAD, first guess at the structure, which DFT may not use (6 atoms): 18 s on 4 vCPUs (Intel Xeon).", "r²SCAN+rVV10 single point, 5 runs (6 atoms): from 6 s (72 k-points, light settings) to 13 s (200 k-points) on 4 vCPUs (AMD EPYC), summing to 41 s.", "r²SCAN+rVV10 relaxation (6 atoms, 96 k-points, 6 steps): 16 s on 4 vCPUs (AMD EPYC).", "r²SCAN+rVV10 single point with band energies (6 atoms, 120 k-points, bands at 137 k-points): 7 s on 16 vCPUs (AMD EPYC).", "r²SCAN+rVV10 single point with band energies, 3 runs (6 atoms, 120 k-points): from 7 s (bands at 10 k-points) to 9 s (bands at 40 k-points) on 4 vCPUs (AMD EPYC), summing to 24 s.", "r²SCAN+rVV10+SOC single point with band energies (6 atoms, 72 k-points, bands at 14 k-points): 8 s on 16 vCPUs (AMD EPYC).", "r²SCAN+rVV10+SOC single point with density of states (6 atoms, 96 k-points, 768-point k-mesh for the density of states): 74 s on 16 vCPUs (AMD EPYC).", "Together these used 30 vCPU-minutes."]}}